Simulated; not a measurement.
{"property": "adsorption energy", "adsorbate": "EtOH", "adsorbate_name": "ethanol", "adsorbate_formula": "C2H6O", "surface": "bare rutile TiO₂(110)", "series": ["Adsorption of water and the alcohols, ROH, on bare rutile TiO₂(110), changing the group R", "Adsorption of ethyl compounds, EtX, on bare rutile TiO₂(110), changing the head group X", "Adsorption of EtOH on the bare (110) faces of rutile oxides, changing the metal", "Adsorption of EtOH on bare TiO₂ and SrTiO₃, changing the form and face", "Adsorption of EtOH on rutile TiO₂(110), changing how the surface is ended"], "definition": "The energy of the slab with one adsorbate, less those of the relaxed clean slab and the free adsorbate, so that a negative one means binding. It has no zero-point, thermal or spin–orbit term.", "method": "Plane-wave PAW DFT, with a dipole correction and Gaussian smearing of 0.01 eV, extrapolated to none. r²SCAN+rVV10 relaxed the slabs at a cutoff of 570 eV with a shifted 2×2 mesh. rev-vdW-DF2, RPBE-D3, HSE06-D3 and ωB97M-V are self-consistent single points on those structures, at 510 eV (570 for ωB97M-V). D3 is the dftd3 library's, with zero damping for RPBE and Becke–Johnson damping for HSE06. The free adsorbate is in a box, at Γ, relaxed from a conformer that the learned potential OrbMol chose. The DFT code's cutoffs are the middle of a smooth edge, and its single points have its search for lower electronic states. The slab's runs have no spin, and that with the adsorbate was tested for a magnetic state.", "slab": "The slab was cut from the bulk crystal, with 3 trilayers, of which the lowest is held. Its back has split water, which stands in for the crystal below. Its cell has 78 O, 12 H and 36 Ti, and one adsorbate on one side, which is 0.87 per nm².", "search": "The learned potential PET-MAD with D3 proposed poses from 80 starts and 48 further moves. DFT took a few steps in 10 trials, and went on to relax 4. The search was for the whole molecule, and didn't look for its reactions, whose products may lie much lower. Starts were put in contact, so a barrier may lie between the gas and a structure here.", "known_errors": "Against 25 measured energies of small molecules on bare MgO, TiO₂ and ZnO, r²SCAN+rVV10 passed our check. It missed them by 0.12 eV on average (20% of their mean), always binding too strongly, and changes between like cases by 0.08 eV (23%). The other methods' errors in the energies were 9% in rev-vdW-DF2, 17% in RPBE-D3, 24% in HSE06-D3 and 19% in ωB97M-V. In 76 adsorptions of molecules on silicon and, less often, its oxide and nitride, mostly weak ones, the mean differences from our values corrected to CCSD(T) were 8% (0.05 eV) for r²SCAN+rVV10, 10% for rev-vdW-DF2, 12% for ωB97M-V, 15% for RPBE-D3 and 17% for HSE06-D3. In 70 random cases, two searches that were at least as thorough as this one differed by over 0.05 eV in five (by up to 1.2 eV, or about 50%), and in a sixth only one of them found a minimum with the molecule whole. So a lower structure is missed in a few per cent or more. In 25 cases, 1.3 to 2 times the area moved the energy by 0.02 eV on average (1%), and 0.19 at most. In 27 cases on nine crystalline faces, a slab half as thick again moved it by 0.01 eV on average (1%) and 0.08 at most, but on rutile TiO₂(110) the thickness moved it by up to 0.3 eV (12%).", "notes": ["Binding on this face swings with the number of layers. On the bare slab, split water is bound about 0.1 eV (8%) more strongly than the mean for six and seven layers, and NH₃ within 2% of it. The slab's highest filled level lies in its lower half, about 0.3 eV inside the upper half's gap."], "adsorption_energy_eV": {"r²SCAN+rVV10": -1.47, "rev-vdW-DF2": -1.28, "RPBE-D3": -1.19, "HSE06-D3": -1.46, "ωB97M-V": -1.5}, "agreement": "The 5 functionals agree on the sign. They span 0.31 eV, or 21% of r²SCAN+rVV10's value.", "log10_of_the_desorption_rate_per_s": {"about": "Only an estimate, which takes the binding energy for the barrier. Its prefactor of 1e16 per second is assumed, and could be off by two or three powers of ten. Each 0.1 eV of error in the energy is about another, and r²SCAN+rVV10 mostly binds too strongly, so the true rate is probably higher, and may lie outside the range. A reaction may come first.", "150 °C": {"r²SCAN+rVV10": -2, "range_over_the_functionals": [-2, 2]}, "300 °C": {"r²SCAN+rVV10": 3, "range_over_the_functionals": [3, 6]}}, "in_r²SCAN+rVV10": {"geometry": {"about": "A bond here is a distance within 0.4 Å of the sum of two covalent radii, or 0.3 Å with H.", "binding": "Its O is bonded to 1 Ti of the surface. It donates 1 hydrogen bond.", "bonds_to_the_surface": {"adsorbate O (which had bonds to 1 C and 1 H) to surface Ti (which had bonds to 5 O)": {"ang": [2.14], "bond_index_ICOBI": [0.33]}}, "hydrogen_bonds_ang": [{"adsorbate O–H···O": 1.9}], "height_of_its_lowest_O_over_the_outermost_O_ang": 0.78, "its_most_changed_bonds_free_and_adsorbed_ang": {"C–O": [[1.426, 1.449]], "O–H": [[0.96, 0.983]]}, "angles_free_and_adsorbed_deg": {"at its bonded O": [[108.3], [111.1]]}, "largest_move_in_the_slab_but_for_H_ang": {"O": 0.17}, "shortest_distance_to_its_periodic_images_ang": 7.65}, "parts_of_the_energy_eV": {"straining_the_slab": 0.31, "straining_the_adsorbate": 0.1, "joining_the_two_in_those_shapes": -1.88}, "rVV10's_term_within_the_whole_eV": -0.33, "bader_charges_e": {"net_on_the_adsorbate's_atoms": 0.08, "at_its_closest_bonds_before_and_after": {"adsorbate O (which had bonds to 1 C and 1 H)": [-1.11, -1.18], "surface Ti (which had bonds to 5 O)": [2.33, 2.37]}}, "dipole_of_the_free_adsorbate_debye": 1.54, "shift_of_the_vacuum_level_on_adsorption_eV": -0.79, "other_relaxed_structures": [{"binding": "Its O is bonded to 1 Ti of the surface. It donates 1 hydrogen bond.", "closest_bonds": ["adsorbate O (which had bonds to 1 C and 1 H) to surface Ti (which had bonds to 5 O), 2.15 Å"], "energy_from_the_same_zero_eV": -1.44}], "structure": {"about": "In Å, from the slab's nearest atom, with z along the outward normal.", "cell_ang": [[10.972, 0.0, 0.0], [3.312, 10.46, 0.0], [0.0, 0.0, 31.0]], "adsorbate": ["C -3.59 1.06 1.72", "C -2.58 2.19 1.83", "O -1.58 2.19 0.79", "H -3.11 0.10 1.50", "H -4.35 1.28 0.97", "H -4.12 0.96 2.66", "H -3.06 3.16 1.76", "H -2.04 2.13 2.78", "H -1.03 1.37 0.82"], "nearest_atoms_of_the_slab": ["O 0.00 0.00 0.00", "Ti -1.84 2.53 -1.31", "Ti -4.19 0.75 -1.45", "O -3.74 2.62 -1.12", "O -2.30 -1.82 -0.01", "O 0.13 2.41 -1.23", "O -2.32 0.60 -1.27", "O -3.73 5.10 0.00", "O -6.13 0.87 -1.10", "O -6.11 3.37 0.01", "O -1.34 4.38 -1.13", "Ti -1.11 -0.99 -1.10", "Ti 1.29 0.77 -1.09", "O -4.69 -1.10 -1.13", "Ti -4.94 4.26 -1.07", "O 2.45 1.65 0.00", "Ti 0.56 4.25 -1.45", "Ti -7.30 2.50 -1.07", "Ti -3.48 -2.73 -1.07", "O 0.12 -0.15 -2.55"]}}, "orbital_levels_from_the_vacuum_eV": {"about": "A thin slab's edges differ from a thick crystal's, and may be those of either face. An empty level within 1.2 eV of the vacuum is left out.", "r²SCAN+rVV10": {"clean_slab_over_the_whole_zone": {"highest_filled": -7.53, "lowest_empty": -5.3}, "free_adsorbate": {"highest_filled": -6.51}, "clean_slab_on_the_mesh": {"highest_filled": -7.59, "lowest_empty": -5.22}, "with_the_adsorbate_on_the_mesh": {"highest_filled": -6.8, "lowest_empty": -4.42, "shares_of_those_on_the_adsorbate": [0.0, 0.0]}}, "HSE06": {"clean_slab_over_the_whole_zone": {"highest_filled": -8.26, "lowest_empty": -4.88}, "free_adsorbate": {"highest_filled": -7.46}, "clean_slab_on_the_mesh": {"highest_filled": -8.33, "lowest_empty": -4.82}, "with_the_adsorbate_on_the_mesh": {"highest_filled": -7.54, "lowest_empty": -4.02, "shares_of_those_on_the_adsorbate": [0.0, 0.0]}}}, "runs_below": "They are those on the slab with its adsorbate, and any that ran out of memory. The references' had like inputs, and are left out with their warnings. The first steps were stopped after six on purpose, which the DFT code can call a failure.", "run_times": ["search for poses with the learned potential PET-MAD-S 1.6.0 and D3 (135 atoms): 1,889 s on 16 vCPUs (AMD EPYC).", "r²SCAN+rVV10 first steps from several poses in the DFT code, 3 runs (135 atoms): 619 to 1,068 s each on 8 vCPUs (AMD EPYC).", "r²SCAN+rVV10 relaxation, 4 runs (135 atoms): 324 to 591 s each on 8 vCPUs (AMD EPYC, Intel Xeon).", "r²SCAN+rVV10 single point, 2 runs (135 atoms): 370 to 442 s each on 16 vCPUs (AMD EPYC).", "rev-vdW-DF2 and RPBE single points (135 atoms): 148 s on 8 vCPUs (AMD EPYC).", "HSE06 single point (135 atoms): 32 s on one H100.", "ωB97M-V single point (135 atoms): 68 s on one H200."]}